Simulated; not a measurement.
{"formula": "Rb2TlHgCl5", "space_group": "Cmcm", "property": "orbital make-up of the electronic states", "method": {"name": "r²SCAN+rVV10, with Löwdin's projections of the states", "program": "our DFT code", "known_error": "In our tests on 61 crystals, our DFT code and VASP agreed within 0.05 eV on a centre and 1 point on a share nine times in ten, but another choice of orbitals often changes a share by 10 to 60% of itself, and typically moves a centre by 0.1 eV, or by 0.3 for an early metal's d and 0.7 for a metal's p."}, "notes": ["Our DFT code projects the states on free atoms' orbitals, made orthogonal by Löwdin's method, and our own script averages over energy, so counts and shares are approximate.", "A shell's centre is the mean energy of the middle 80% of its filled states, over all its element's atoms, and its marks are the means around their 10% and 90% points. Its count includes its share of the bonds, so a formally empty shell has one too.", "Energies are from the valence-band top, and states are counted down to −17 eV. A shell may have gaps between its marks, so its centre is a mean and needn't be a level. Weight in a distant band can pull a mark far out, and the centre too.", "The shares of the highest filled and the lowest empty state are means over any states that are degenerate with them. Those within 0.3 eV can differ, since a flatter band nearby can outweigh that state.", "These states are calculated without spin–orbit coupling, which would split Hg 5d, Rb 4p and Tl 6p.", "The remaining notes are on the crystal's structure and ground state.", "Without spin–orbit coupling, the gap in r²SCAN+rVV10 of a halide of Tl or Pb is typically about 10% too narrow."], "caution": "Some of these results are doubtful; see the notes after them.", "values": {"filled_shells": {"Rb 4p": {"electrons_per_atom": 6.0, "centre_eV": -9.79, "lower_mark_eV": -9.9, "upper_mark_eV": -9.7}, "Tl 6s": {"electrons_per_atom": 1.9, "centre_eV": -3.64, "lower_mark_eV": -5.4, "upper_mark_eV": -0.4}, "Tl 6p": {"electrons_per_atom": 0.9, "centre_eV": null, "lower_mark_eV": null, "upper_mark_eV": -1.3}, "Hg 5d": {"electrons_per_atom": 10.0, "centre_eV": -5.88, "lower_mark_eV": -6.3, "upper_mark_eV": -4.2}, "Cl 3p": {"electrons_per_atom": 5.6, "centre_eV": -2.19, "lower_mark_eV": -4.2, "upper_mark_eV": -1.2}}, "shares_within_0.3_eV_of_the_valence_band_top_percent": {"Cl 3p": 64, "Tl 6s": 30, "Hg 5d": 2, "Tl 6p": 2, "the rest": 2}, "shares_within_0.3_eV_of_the_conduction_band_bottom_percent": {"Cl 3p": 28, "Tl 6p": 6, "Tl 6s": 1, "the rest": 66}, "shares_of_the_highest_filled_state_percent": {"Cl 3p": 63, "Tl 6s": 32, "Hg 5d": 1, "Tl 6p": 1, "the rest": 2}, "shares_of_the_lowest_empty_state_percent": {"Cl 3p": 25, "Tl 6p": 6, "the rest": 69}}, "structure": {"cell": {"a": 4.14, "b": 20.98, "c": 12.299}, "sites": [["Rb", "8f", 0, 0.3745, 0.0288], ["Tl", "4c", 0, 0.0044, 0.25], ["Hg", "4c", 0, 0.7292, 0.25], ["Cl", "4a", 0, 0, 0], ["Cl", "4c", 0, 0.6026, 0.25], ["Cl", "4c", 0, 0.8523, 0.25], ["Cl", "8f", 0, 0.2216, 0.1056]], "relaxed_in": "r²SCAN+rVV10", "starting_structure": "a calculated one from the Alexandria database"}, "ground_state": {"method": "r²SCAN+rVV10", "program": "our DFT code", "energy_above_hull_meV_per_atom": 38, "magnetic_order": "none"}, "notes_on_the_results": {"notes": ["Part of Tl 6p lies far down, among the s bands, which pull its lower mark down to −14.7 eV, and can pull its centre too, which comes out at −4.95 eV, so neither is given as a value.", "The highest energy at which Rb 4p holds most of the states is −9.67 eV, and the next band begins 3.20 eV above that.", "The rest of the states lies in shells that aren't named, such as most elements' outer s, or in no orbital, as between the atoms. At the conduction-band bottom it is so large that the named shells are a poor description. Most metals' empty p shells aren't projected on, so their neighbours' counts and shares take in part of that weight.", "The remaining notes are on the crystal's structure and ground state.", "The crystal's relaxation began in space group Cmc2_1 with 18 atoms in the primitive cell, and ended within 0.03 Å of the higher symmetry of space group Cmcm."]}, "run_times": {"this_property": ["Our DFT code, r²SCAN+rVV10 single point with density of states (18 atoms, 108 k-points, 980-point k-mesh for the density of states): 3.0 min on 16 vCPUs (Intel Xeon)."]}}